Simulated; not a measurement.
{"formula": "La5Al3", "space_group": "I4/mcm", "property": "vacancy", "of": {"defect": "Al vacancy", "site": ["Al", "8h", 0.16, 0.66, 0], "charge": 0}, "method": {"name": "r²SCAN supercell, relaxed in a fixed cell", "program": "dft", "known_error": "In 25 pure metals the vacancy's energy was 0.3 eV from the measured one on average and up to 1.1 eV off; no alloy or metallic compound was checked, and of magnetic compounds only two oxides, whose O vacancies were 0.3 and 0.9 eV too high."}, "notes": ["It is in a ferromagnetic supercell of 48 atoms that repeats every 12.7 Å.", "In the compound the chemical potential of Al is at most its element's, and wherever it is lower, the vacancy costs less by as much.", "An element's sites are numbered in the order in which the structure lists them."], "caution": "The crystal's structure or ground state is in some doubt; see the notes after the results.", "values": {"formation_energy_with_its_atom_put_in_its_element_eV": 1.59, "the_same_with_no_atom_moved_eV": 1.85, "element_as": "fcc Al (space group Fm-3m)", "change_of_net_moment_muB": 0.2}, "structure": {"cell": {"a": 12.77, "c": 5.974}, "sites": [["La", "4b", 0, 0.5, 0.25], ["La", "16k", 0.0869, 0.2202, 0], ["Al", "4a", 0, 0, 0.25], ["Al", "8h", 0.16, 0.66, 0]], "relaxed_in": "r²SCAN", "starting_structure": "a guess, made by putting other elements into another crystal's structure, and relaxing or resizing it with learned potentials"}, "ground_state": {"method": "r²SCAN", "program": "dft", "energy_above_hull_meV_per_atom": 43, "magnetic_order": "ferromagnetic", "kind_of_order_is_decided_in_this_method": false}, "notes_on_the_results": {"notes": ["Of the sites that DFT relaxed, the cheapest is Al2.", "Relaxing moves the nearest atoms: 10 La by between 0.32 Å inwards and 0.23 Å outwards.", "One La lies 7.3 Å away, about as far as the supercell reaches, yet its bond to one Al, which is 6.8 Å from the defect, goes from 3.50 to 3.65 Å. So the distortion may be that of the defect and its copies together, and a lone one's may differ. A learned potential (PET-OMat) gave DFT its first guesses, and found no other low minimum by pushing the atoms around this vacancy. From the undistorted crystal, DFT reached the same energy. Also relaxed: Al1, 0.03 eV higher (its largest move is Al's 0.14 Å).", "The remaining notes are on the crystal's structure and ground state.", "The magnetic order is undecided, since a rougher run with opposed spins, which are slight within the atomic spheres, ended near or below parallel spins and wasn't followed up. DFT often gives a metal weak moments that the real one lacks, so this one's may not be real."]}, "run_times": {"this_property": ["The learned potential PET-OMat, relaxations of a supercell with a vacancy (47 atoms, 2 defect positions): 32 s on 16 vCPUs (AMD EPYC).", "r²SCAN relaxation in a fixed cell, 6 runs (16 k-points, spin-polarised): from 85 s (48 atoms, 5 steps) to 4.5 min (47 atoms, 8 steps) on 16 vCPUs (AMD EPYC), summing to 15 min.", "r²SCAN single point, 6 runs: from 13 s (47 atoms, 16 k-points) to 14 min (47 atoms, 5×5×5 k-mesh, spin-polarised) on 16 vCPUs, summing to 22 min.", "r²SCAN single point, 2 runs (16 atoms, 48 k-points, spin-polarised): 86 s to 1.7 min each on 4 vCPUs (Intel Xeon).", "Together these used 10 vCPU-hours.", "Its runs, timed or not, include those on the perfect crystal, but not any shared ones behind its element's energy."]}}